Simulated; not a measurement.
{"material": "amorphous SiO₂/largely crystalline HfO₂ with an oxide layer of Nd, at 3.6×10¹⁴ cations/cm²", "family": "thinner and thicker dipole layers between amorphous silica and largely crystalline hafnia", "design": {"dopant": "Nd", "codopant": null, "share": 50, "cations": 4}, "added_cations_1e14_per_cm2": {"Nd": 3.63}, "method": "Learned potentials made this structure. NEP89 quenched the two films, and PET-MAD relaxed them, and then, with every mass set to 25 u, melted the middle of the stack at 5000 K, held it at 3200 K for 4.5 ps, cooled it to 1400 K in 9 ps and then to 100 K, and relaxed it. r²SCAN in our DFT code at 500 eV (PAW, Γ point, dipole correction) then relaxed it for up to 12 steps, towards 0.12 eV/Å. Atoms tagged 0 stayed where the potentials put them, and those tagged 2 moved as one body. The undoped stacks' and crystalline oxides' values were calculated beforehand in our DFT code, with the same PAW files. A threshold shift is the vacuum step of a blank, which is the same stack with a layer of HfO₂, less this stack's. The learned potential is poor for open 4f shells, so it melted La in place of Nd, and only the DFT relaxation tells the two apart. There Nd is trivalent, with its 4f electrons held in the core, so their levels are left out of the gap. The blank's layer has as many cations as this one. What HSE06 adds to the blank is taken from a blank with eight. No cell was tested for whether bonds still join the silica to the hafnia.", "check_against_measurements": "At this dose the method failed its check. With La, Al and Y, mean shifts from the blank were 0.165 V off, where predicting no shift gives 0.166, though the three came out in the measured order. From the stack with no layer, which wasn't the check's zero, they were 0.05 V off. The measured values were interpolated or scaled from other doses, and the other elements and quantities are unchecked at this one. No measured shift was compared for Nd.", "limits": "There is no silicon channel, gate metal or fixed charge, and the layer was put at the interface by hand. The potentials have no explicit long-range electrostatics. PET-MAD's energies favour large dipoles more than r²SCAN's do, so it probably exaggerates differences between layers. The slab's free faces can set its gap. The melt's height is fixed by an assumed volume for each oxide, which the added thickness mostly repeats.", "note": "This is one small glass. Its step scatters from glass to glass by 0.6 to 1.2 V, depending on the layer, so only the mean of many is a prediction. A state's shares are as our DFT code divides it among the atoms, and another division would give other shares.", "caution": "Some of these results are doubtful; see the notes after them.", "zero_of_the_shifts": "The blank only adds HfO₂ to HfO₂, which should shift nothing, yet its vacuum step lies 0.21 ± 0.05 V from that of the stack with no layer, for an unknown cause. So the zero of these shifts is unsure by about that much, and those from the blank were mostly more negative than the measured ones.", "threshold_shift_of_all_cells_V": {"mean": -0.3, "standard_error": 0.073, "cells": 127, "mean_from_the_stack_with_no_layer": -0.086}, "r2SCAN": {"vacuum_step_hafnia_less_silica_eV": -0.907, "slab_gap_eV": 4.498, "highest_filled_state_shares": {"O": 0.95, "Si": 0.02, "Hf": 0.03, "Nd": 0.01}, "lowest_empty_state_shares": {"O": 0.39, "Si": 0.0, "Hf": 0.61, "Nd": 0.0}, "threshold_shift_V": 0.582, "largest_force_left_eV_per_angstrom": 0.535, "dopants": {"Nd": {"effective_coordination_number": 5.36, "oxygen_bond_angstrom": 2.382, "share_of_its_oxygens_on_Si": 0.5, "share_of_its_oxygens_on_Hf": 0.55}}, "Si_O_Si_bridges": 43, "oxygens_on_one_Si": 10, "O_O_bonds": 0}, "structure_from_the_learned_potentials": {"cell_angstrom": [10.5, 10.5, 28.0], "elements": "O Si O O O O Si O O O Si O O O Si O O Si O Si O Si O O O Si O Si Si O Si Si O O O O Si O O O O O Si O O O O O Si Si Si Si O O O O O O O O Si O O Si Si Si O O Si O Si O Hf O O O Hf Hf Hf O O O Hf Hf O O O Hf Hf O O Hf O O O O Hf O O Hf Hf Hf O O O O O O Hf O Hf O O O O O Hf O Hf Hf O Hf O Hf O O O O O O Hf O Hf O O O O O Hf Hf O O O O Nd O O O Nd O Nd O O Nd", "tags": "1010111101100101101110101000101111011100001000010010101001000001011011002222222111221221121211111221122211222111212121212121212122112212121112111111111111", "positions_angstrom": [[6.896, 9.382, 19.124], [9.276, 6.598, 8.787], [0.617, 1.346, 10.634], [2.996, 5.014, 5.07], [7.149, 1.967, 11.289], [8.407, 6.838, 13.049], [2.307, 7.973, 11.805], [1.319, 9.238, 11.376], [1.563, 6.036, 6.801], [8.85, 6.355, 10.342], [1.456, 0.354, 11.66], [9.256, 2.443, 7.354], [2.486, 1.594, 8.794], [8.028, 9.317, 12.486], [8.118, 1.306, 7.243], [5.598, 10.005, 12.95], [1.68, 4.482, 13.482], [5.619, 5.34, 8.341], [3.004, 0.617, 11.242], [3.541, 0.69, 9.734], [8.842, 2.724, 13.24], [3.418, 9.474, 7.324], [10.057, 5.047, 12.363], [8.483, 7.932, 8.268], [1.122, 0.819, 13.175], [4.455, 5.193, 5.773], [5.246, 6.572, 5.41], [1.819, 4.564, 6.137], [8.341, 8.306, 13.787], [4.248, 5.209, 7.431], [1.736, 1.229, 14.671], [0.452, 2.91, 10.148], [1.434, 6.59, 11.651], [9.385, 3.162, 10.556], [0.328, 7.123, 8.733], [3.579, 7.577, 10.81], [6.506, 9.259, 11.844], [1.456, 3.901, 10.981], [0.644, 3.569, 8.642], [4.739, 2.2, 7.487], [10.146, 8.079, 6.359], [4.772, 8.794, 6.748], [8.664, 5.814, 11.848], [6.522, 4.073, 7.822], [7.016, 1.912, 6.209], [3.622, 9.763, 8.927], [6.17, 6.789, 7.869], [4.977, 1.419, 9.912], [5.922, 2.996, 6.731], [5.887, 7.631, 6.495], [6.54, 1.067, 10.046], [8.675, 8.676, 6.843], [2.806, 8.197, 13.3], [8.685, 10.321, 6.892], [6.63, 9.999, 10.415], [0.257, 4.085, 6.034], [2.465, 3.141, 6.658], [7.612, 4.57, 11.848], [2.119, 8.528, 7.177], [7.323, 1.287, 8.658], [10.026, 3.853, 7.488], [3.101, 0.407, 6.591], [5.366, 3.873, 5.471], [4.848, 6.59, 11.176], [0.922, 7.451, 7.24], [8.268, 3.059, 11.741], [4.576, 5.784, 12.555], [9.201, 5.213, 7.888], [1.199, 5.082, 12.05], [5.298, 5.586, 9.929], [3.167, 1.871, 7.339], [7.318, 8.254, 6.005], [9.686, 2.306, 21.4], [8.331, 9.31, 22.861], [3.08, 5.806, 22.871], [8.331, 5.806, 22.862], [9.699, 5.805, 21.394], [7.029, 4.053, 22.5], [9.698, 9.307, 21.392], [9.395, 5.765, 19.232], [4.289, 0.518, 17.314], [6.821, 0.3, 16.921], [1.784, 7.556, 22.501], [7.036, 7.556, 22.492], [10.118, 5.326, 15.348], [8.272, 0.57, 20.911], [5.881, 2.308, 22.929], [10.357, 3.857, 14.211], [8.024, 7.58, 18.815], [3.022, 4.048, 20.92], [9.119, 3.912, 17.28], [1.776, 0.558, 22.508], [9.464, 2.283, 19.295], [4.234, 9.304, 19.323], [4.898, 5.8, 15.525], [1.711, 2.015, 18.57], [5.527, 9.348, 17.691], [0.628, 2.306, 22.93], [5.551, 4.054, 21.116], [5.531, 2.245, 17.258], [2.915, 3.834, 18.677], [4.446, 5.806, 21.398], [0.303, 4.054, 21.118], [5.891, 5.811, 22.92], [1.329, 7.024, 17.586], [3.898, 3.598, 16.988], [3.035, 7.558, 20.916], [5.55, 0.56, 21.116], [4.434, 2.308, 21.407], [0.582, 2.364, 15.352], [2.98, 0.517, 18.827], [3.864, 5.761, 18.977], [5.892, 9.305, 22.922], [4.044, 7.892, 17.165], [5.561, 7.558, 21.104], [6.989, 8.485, 14.674], [7.029, 0.559, 22.499], [6.512, 7.599, 17.327], [4.446, 9.308, 21.4], [10.289, 5.748, 17.323], [3.072, 2.309, 22.889], [2.779, 7.741, 18.702], [8.273, 4.047, 20.912], [7.831, 4.076, 18.837], [0.639, 5.81, 22.925], [5.898, 2.308, 15.259], [3.08, 9.309, 22.872], [4.221, 2.31, 19.27], [0.302, 0.56, 21.117], [3.021, 0.57, 20.921], [5.371, 5.934, 17.472], [1.744, 0.047, 15.721], [1.778, 4.053, 22.507], [8.323, 2.308, 22.88], [9.519, 0.748, 17.179], [0.313, 7.557, 21.108], [1.761, 9.478, 18.567], [8.286, 7.558, 20.907], [8.202, 0.486, 18.742], [0.02, 2.46, 17.557], [9.577, 8.906, 14.573], [0.638, 9.304, 22.923], [6.947, 2.175, 18.781], [6.368, 4.169, 17.368], [7.13, 0.568, 14.484], [1.168, 4.295, 17.83], [6.818, 5.866, 19.104], [9.133, 7.386, 17.17], [4.768, 7.706, 14.236], [6.033, 7.695, 11.611], [4.277, 3.895, 14.364], [3.063, 2.065, 14.438], [9.394, 9.292, 19.221], [0.167, 9.164, 16.643]]}, "structure_after_r2SCAN": {"cell_angstrom": [10.5, 10.5, 28.0], "elements": "O Si O O O O Si O O O Si O O O Si O O Si O Si O Si O O O Si O Si Si O Si Si O O O O Si O O O O O Si O O O O O Si Si Si Si O O O O O O O O Si O O Si Si Si O O Si O Si O Hf O O O Hf Hf Hf O O O Hf Hf O O O Hf Hf O O Hf O O O O Hf O O Hf Hf Hf O O O O O O Hf O Hf O O O O O Hf O Hf Hf O Hf O Hf O O O O O O Hf O Hf O O O O O Hf Hf O O O O Nd O O O Nd O Nd O O Nd", "tags": "1010111101100101101110101000101111011100001000010010101001000001011011002222222111221221121211111221122211222111212121212121212122112212121112111111111111", "positions_angstrom": [[7.012, 8.957, 18.421], [9.276, 6.598, 8.787], [0.575, 1.195, 10.573], [2.996, 5.014, 5.07], [7.182, 1.696, 11.258], [8.193, 6.557, 13.008], [2.191, 7.793, 11.58], [1.266, 9.065, 11.078], [1.563, 6.036, 6.801], [8.798, 6.302, 10.315], [1.404, 0.13, 11.534], [9.256, 2.443, 7.354], [2.486, 1.594, 8.794], [7.905, 8.981, 12.277], [8.118, 1.306, 7.243], [5.629, 10.066, 12.655], [1.599, 4.28, 13.414], [5.619, 5.34, 8.341], [2.95, 0.522, 11.221], [3.525, 0.67, 9.74], [8.774, 2.516, 13.11], [3.418, 9.474, 7.324], [9.973, 4.84, 12.237], [8.483, 7.932, 8.268], [1.065, 0.333, 13.1], [4.455, 5.193, 5.773], [5.246, 6.572, 5.41], [1.819, 4.564, 6.137], [8.13, 8.066, 13.669], [4.248, 5.209, 7.431], [1.739, 0.992, 14.467], [0.449, 2.767, 10.083], [1.29, 6.42, 11.569], [9.363, 2.984, 10.433], [0.328, 7.123, 8.733], [3.392, 7.335, 10.528], [6.386, 9.1, 11.646], [1.452, 3.717, 10.949], [0.644, 3.569, 8.642], [4.739, 2.2, 7.487], [10.146, 8.079, 6.359], [4.772, 8.794, 6.748], [8.58, 5.627, 11.764], [6.522, 4.073, 7.822], [7.016, 1.912, 6.209], [3.622, 9.763, 8.927], [6.17, 6.789, 7.869], [4.97, 1.369, 9.934], [5.922, 2.996, 6.731], [5.887, 7.631, 6.495], [6.511, 0.896, 9.986], [8.675, 8.676, 6.843], [2.76, 8.081, 13.029], [8.685, 10.321, 6.892], [6.571, 9.789, 10.179], [0.257, 4.085, 6.034], [2.465, 3.141, 6.658], [7.554, 4.359, 11.67], [2.119, 8.528, 7.177], [7.323, 1.287, 8.658], [10.026, 3.853, 7.488], [3.101, 0.407, 6.591], [5.366, 3.873, 5.471], [4.658, 6.44, 11.046], [0.922, 7.451, 7.24], [8.248, 2.869, 11.606], [4.316, 5.566, 12.348], [9.201, 5.213, 7.888], [1.141, 4.907, 12.0], [5.293, 5.459, 9.902], [3.167, 1.871, 7.339], [7.318, 8.254, 6.005], [9.814, 1.851, 20.785], [8.459, 8.854, 22.246], [3.208, 5.35, 22.256], [8.458, 5.35, 22.247], [9.826, 5.349, 20.778], [7.157, 3.598, 21.884], [9.826, 8.852, 20.777], [9.532, 5.234, 18.666], [4.407, 0.12, 16.664], [6.925, 0.044, 16.358], [1.912, 7.1, 21.885], [7.163, 7.101, 21.877], [10.131, 5.446, 14.921], [8.4, 0.114, 20.295], [6.009, 1.852, 22.313], [10.192, 3.732, 14.122], [7.983, 7.089, 18.265], [3.15, 3.593, 20.304], [9.414, 3.446, 16.523], [1.904, 0.102, 21.892], [9.582, 1.917, 18.68], [4.407, 8.883, 18.645], [5.031, 5.38, 15.034], [1.838, 1.659, 18.228], [5.673, 8.947, 16.934], [0.756, 1.851, 22.315], [5.679, 3.598, 20.5], [5.667, 1.807, 16.731], [3.03, 3.415, 18.173], [4.574, 5.351, 20.783], [0.43, 3.598, 20.502], [6.018, 5.356, 22.305], [1.462, 6.679, 17.02], [4.178, 3.354, 16.541], [3.163, 7.103, 20.301], [5.678, 0.105, 20.501], [4.562, 1.852, 20.792], [0.616, 2.164, 14.914], [3.065, 0.07, 18.144], [4.001, 5.368, 18.406], [6.02, 8.849, 22.307], [3.99, 7.777, 16.341], [5.689, 7.102, 20.489], [6.738, 8.35, 14.495], [7.157, 0.103, 21.884], [6.41, 7.038, 16.896], [4.574, 8.852, 20.785], [10.478, 5.384, 16.865], [3.2, 1.854, 22.273], [3.003, 7.348, 18.045], [8.401, 3.592, 20.296], [8.108, 3.559, 18.194], [0.767, 5.354, 22.309], [5.91, 2.034, 14.706], [3.208, 8.854, 22.257], [4.362, 1.85, 18.64], [0.43, 0.105, 20.502], [3.149, 0.114, 20.306], [5.547, 5.195, 16.942], [1.658, 0.143, 15.871], [1.905, 3.598, 21.892], [8.45, 1.852, 22.264], [9.564, 0.339, 16.643], [0.441, 7.101, 20.492], [1.865, 9.006, 18.139], [8.414, 7.103, 20.291], [8.271, 0.078, 18.168], [0.268, 1.923, 16.998], [9.339, 8.75, 14.422], [0.766, 8.848, 22.308], [7.054, 1.768, 18.285], [6.738, 3.643, 16.665], [7.298, 0.434, 14.006], [1.371, 3.882, 17.213], [6.969, 5.262, 18.549], [9.185, 6.98, 16.75], [4.606, 7.383, 14.071], [5.759, 7.581, 11.551], [4.296, 3.535, 13.905], [3.092, 1.711, 14.124], [9.515, 8.893, 18.608], [0.166, 8.767, 16.394]]}, "notes_on_the_results": {"known_limit": "Where our DFT code holds a lanthanide's 4f shell in the core, it uses pslibrary's PAW files with an added f projector. That projector was set by agreement with VASP, so a repeat in VASP isn't wholly independent. "}, "run_times": ["melt and quench of 2 cells with the learned potential PET-MAD, 64 runs (154 atoms): 2,499 to 5,071 s each on 4 vCPUs (AMD EPYC, Intel Xeon).", "r²SCAN relaxation in our DFT code, 127 runs (154 atoms): 107 to 627 s each on 16 vCPUs (AMD EPYC, Intel Xeon).", "HSE06 single point in our DFT code, 4 runs (154 atoms): 523 to 857 s each on 16 vCPUs (AMD EPYC, Intel Xeon)."]}